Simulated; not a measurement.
{"property": "segregation of a dopant, solute or vacancy to a planar fault", "host": "Hf", "host_structure": "hcp", "fault": "I2 stacking fault on (0 0 0 1)", "guest": "Cu on a site of Hf", "series": ["Guests on sites of Hf at the I2 stacking fault on (0 0 0 1) in hcp Hf"], "definition": "A segregation energy is that of the cell with the guest at a site, less that with it at the reference, 11.4 Å from the fault's middle. A negative one means that the fault binds the guest.", "method": "r²SCAN, with plane waves and PAW, in a fixed periodic cell of 120 sites, in which the faults lie 25 Å apart and the guest 11.1 Å from its images. The learned potential PET-MAD, which knows no charge, relaxed 12 starts, with the guest or its neighbours pushed off each site. r²SCAN relaxed every atom, from each ideal site, keeping each start's symmetry. The plane waves faded out smoothly about a cutoff of 450 eV, with Gaussian smearing of 0.2 eV, and energies are taken to zero width. It was relaxed on 3×3×1 k-points, and its energy is on 6×6×2. The DFT code's search for lower electronic states ran on each final structure, on the coarser mesh, and included magnetic ones. PBEsol and RPBE repeated the main sites as single points on r²SCAN's structures, at 360 and 360 eV. The structures were scaled by 0.989 for PBEsol and 1.012 for RPBE, which brings the pure host to that functional's own volume. There is no spin–orbit coupling, and no vibration or temperature. Neighbours are listed out to 3.81 Å, or to 1.22 times the nearest one's distance if that is more.", "known_errors": "No segregation energy has been checked directly. The changes that they imply in an intrinsic fault's energy missed their check against four measured alloys of Cu and Ag, with 5 to 10% of solute: all fell, as measured, but the median error was 75% (8 mJ/m²), and the three of Cu fell too far. Wider or longer cells, or denser k-meshes, moved the energies of ten substitutional solutes in nonmagnetic elemental metals by 0.005 eV (5%) on average, and at most by 0.02. Larger cells weren't tried in compounds. A search with three times the starts and no symmetry changed one of 13 cases drawn at random, none of them an interstitial, by over 0.01 eV. That was Ni in TiN, by 0.06, which can leave its site in several directions. A metal's expansion is an estimate, corrected by the finer mesh's stress and a guessed stiffness, and can differ by 0.05 Å from its relaxed structure's.", "segregation_energy_on_the_site_nearest_the_fault's_middle_eV": {"r2SCAN": -0.136, "PBEsol": -0.104, "RPBE": -0.13}, "agreement": "The methods agree on the sign. They span 0.032, or 26% of their mean size.", "lowest_site_near_the_fault": {"height_ang": -3.83, "segregation_energy_eV": {"r2SCAN": -0.172, "PBEsol": -0.142, "RPBE": -0.133}}, "sites": [{"height_ang": -1.28, "segregation_energy_eV": {"r2SCAN": -0.136, "PBEsol": -0.104, "RPBE": -0.13}, "r2SCAN": {"without_the_guest": {"stacking": "cubic", "neighbours_ang": "3 Hf at 3.144, 3 Hf at 3.160, 6 Hf at 3.199"}, "neighbours_ang": "3 Hf at 3.093, 3 Hf at 3.132, 4 Hf at 3.183, 2 Hf at 3.186", "move_off_the_site_ang": 0.04, "segregation_on_the_coarser_mesh_eV": -0.092}}, {"height_ang": -3.83, "segregation_energy_eV": {"r2SCAN": -0.172, "PBEsol": -0.142, "RPBE": -0.133}, "r2SCAN": {"without_the_guest": {"stacking": "hexagonal", "neighbours_ang": "3 Hf at 3.137, 3 Hf at 3.144, 6 Hf at 3.199"}, "neighbours_ang": "3 Hf at 3.033, 3 Hf at 3.112, 6 Hf at 3.178", "move_off_the_site_ang": 0.06, "segregation_on_the_coarser_mesh_eV": -0.144}}, {"height_ang": -8.88, "segregation_energy_eV": {"r2SCAN": 0.006}, "r2SCAN": {"without_the_guest": {"stacking": "hexagonal", "neighbours_ang": "3 Hf at 3.123, 3 Hf at 3.130, 6 Hf at 3.199"}, "neighbours_ang": "3 Hf at 3.056, 3 Hf at 3.071, 6 Hf at 3.161", "move_off_the_site_ang": 0.0, "segregation_on_the_coarser_mesh_eV": 0.006}}, {"height_ang": -11.41, "role": "the reference", "stands_at_eV": 0.0, "r2SCAN": {"without_the_guest": {"stacking": "hexagonal", "neighbours_ang": "3 Hf at 3.125, 3 Hf at 3.130, 6 Hf at 3.199"}, "neighbours_ang": "6 Hf at 3.064, 6 Hf at 3.158", "move_off_the_site_ang": 0.01}}], "change_in_the_fault's_energy_for_each_percent_of_those_sites_mJ_per_m2": {"about": "It's an estimate for dilute guests spread at random, with no segregation. One part sums the energies on the 4 atomic planes of Hf nearest the fault, and is uncertain by about 0.4, from the reference alone. The other is from the fault's own stress, as each per cent changes the lattice by −0.155%, taken as alike along all axes.", "r2SCAN": -12.7, "its_parts": {"from_the_sites": -11.1, "from_the_lattice": -1.6}}, "relaxation_volume_at_the_reference_from_the_cell's_pressure_r2SCAN_ang3": -10.5, "clean_fault_r2SCAN": {"energy_mJ_per_m2": 346, "expansion_along_the_normal_ang": 0.1, "volume_for_each_site_ang3": 22.45}, "perfect_crystal_r2SCAN": {"space_group": "P6_3/mmc (194)", "unstrained_cell_to_which_the_indices_refer": {"a_ang": 3.198, "b_ang": 3.198, "c_ang": 5.047, "alpha": 90.0, "beta": 90.0, "gamma": 120.0}, "bulk_modulus_at_fixed_shape_and_sites_GPa": 110}, "structures_r2SCAN": {"about": "The atoms are those nearest the guest, in Å from it, with z along the fault's normal.", "cell_ang": [[9.596, -5.54, 0.0], [0.0, 11.08, 0.0], [-1.599, -0.923, 25.337]], "at_a_height_of_-1.28_ang": ["Cu 0.000 0.000 0.000", "Hf 0.000 -1.834 2.491", "Hf -1.589 0.917 2.491", "Hf 1.590 0.918 2.491", "Hf -1.561 -0.901 -2.562", "Hf 1.560 -0.901 -2.563", "Hf -0.001 1.802 -2.563", "Hf 1.591 2.754 -0.053", "Hf 3.181 0.001 -0.053", "Hf -1.590 -2.758 -0.055", "Hf -3.184 0.002 -0.055", "Hf 1.589 -2.761 -0.054", "Hf -1.597 2.756 -0.054", "Hf 3.232 -1.866 2.533", "Hf 0.000 3.732 2.533", "Hf -3.233 -1.866 2.534", "Hf 3.221 1.859 -2.605", "Hf 0.000 -3.718 -2.605", "Hf -3.220 1.859 -2.605", "Hf -0.002 -0.001 -5.057", "Hf 1.592 -0.920 5.022", "Hf -0.001 1.839 5.022", "Hf -1.595 -0.921 5.021", "Hf -1.602 -4.586 2.503", "Hf -4.773 0.905 2.503", "Hf 1.603 -4.587 2.503", "Hf -3.171 3.681 2.503", "Hf 3.189 -3.682 -2.571", "Hf -1.594 4.603 -2.571", "Hf 4.784 -0.922 -2.571"], "at_the_reference": ["Cu 0.000 0.000 0.000", "Hf -1.569 -0.906 2.472", "Hf -1.567 -0.905 -2.473", "Hf 1.568 -0.906 2.472", "Hf 1.566 -0.905 -2.473", "Hf 0.000 1.811 2.472", "Hf -0.001 1.809 -2.473", "Hf 1.615 2.712 -0.005", "Hf 3.156 0.042 -0.005", "Hf 1.540 -2.758 -0.006", "Hf -1.619 2.713 -0.006", "Hf -1.542 -2.758 -0.006", "Hf -3.159 0.043 -0.006", "Hf 3.216 1.857 2.530", "Hf 0.000 -3.714 2.530", "Hf -3.216 1.857 2.530", "Hf 3.215 1.856 -2.533", "Hf 0.000 -3.714 -2.533", "Hf -3.216 1.857 -2.533", "Hf -0.002 -0.001 4.961", "Hf -0.002 -0.001 -4.972", "Hf -4.778 -0.908 2.509", "Hf -3.175 -3.684 2.509", "Hf 3.175 -3.684 2.509", "Hf 4.777 -0.908 -2.511", "Hf -1.603 4.591 2.509", "Hf 1.602 4.591 -2.511", "Hf 3.174 -3.684 -2.512", "Hf -1.603 4.590 -2.512", "Hf -0.002 5.515 -0.006"]}, "run_times": ["r²SCAN relaxation of the perfect crystal, in the DFT code (2 atoms): 20 s on 8 vCPUs (AMD EPYC).", "r²SCAN relaxation of a fault, with single points of it and of the perfect crystal, in the DFT code (10 atoms): 717 s on 16 vCPUs (Intel Xeon).", "a search of a guest's sites and forms on the learned potential PET-MAD (120 atoms): 29 s on 16 vCPUs (Intel Xeon).", "r²SCAN runs of the wide cell without a guest, in the DFT code, 2 runs (120 atoms): 294 to 1,050 s each on 16 vCPUs (AMD EPYC, Intel Xeon).", "r²SCAN relaxation and single point of a guest at one site, in the DFT code, 4 runs (120 atoms): 74 to 80 s each on one H100.", "PBEsol search for the perfect crystal's volume, in the DFT code (2 atoms): 12 s on 8 vCPUs (Intel Xeon).", "PBEsol single points on r²SCAN's structures, in the DFT code, 3 runs (120 atoms): 38 to 40 s each on one H100.", "RPBE search for the perfect crystal's volume, in the DFT code (2 atoms): 15 s on 8 vCPUs (Intel Xeon).", "RPBE single points on r²SCAN's structures, in the DFT code, 3 runs (120 atoms): 40 to 42 s each on one H100."]}